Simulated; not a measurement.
{"formula": "Pb2MnReO6", "space_group": "C2/m", "property": "plasma frequency and Fermi velocity", "method": {"name": "r²SCAN+U (U = 1.7 eV on Mn)", "program": "The DFT code and BoltzTraP2 26.3.1", "known_error": "In our tests on 28 metals, its plasma frequencies missed the measured ones by 13% in the median and were mostly too high, most of all in the magnets Fe and FeSn, at 1.7 and 2.6 times the measured."}, "notes": ["These figures depend on the U, and this method can leave a real Mott insulator metallic.", "These are the figures of the magnetic order that is given, and can change much with that order.", "The remaining notes are on the crystal's structure and ground state.", "The crystal's structure is within 0.1 Å of space group I4/m.", "The magnetic orders were compared without spin–orbit coupling, which is strong on Re, and can change which is lowest.", "r²SCAN+U can choose the wrong magnetic order, or give one to a crystal that really has none."], "caution": "Some of these results are doubtful; see the notes after them.", "structure": {"cell": {"a": 17.798, "b": 8.232, "c": 5.629, "beta": 108.42}, "sites": [["Pb", "4g", 0, 0.2493, 0], ["Pb", "8j", 0.1666, 0.2498, 0.6735], ["Mn", "2c", 0, 0, 0.5], ["Mn", "4i", 0.3333, 0, 0.8302], ["Re", "2d", 0, 0.5, 0.5], ["Re", "4i", 0.1667, 0, 0.1665], ["O", "4h", 0, 0.2652, 0.5], ["O", "4i", 0.0713, 0, 0.8874], ["O", "4i", 0.1058, 0, 0.3896], ["O", "4i", 0.2276, 0, 0.9394], ["O", "4i", 0.2618, 0, 0.4423], ["O", "4i", 0.4046, 0, 0.2217], ["O", "4i", 0.4392, 0, 0.7248], ["O", "8j", 0.1668, 0.2349, 0.1595]], "relaxed_in": "r²SCAN+U (U = 1.7 eV on Mn)", "starting_structure": "a calculated one from the Materials Project"}, "values": {"plasma_frequency_eV": null, "rms_fermi_velocity_1e5_m_per_s": null, "resistivity_times_mean_free_path_1e-16_ohm_m2": null, "spin_polarisation_of_current_percent": null}, "ground_state": {"method": "r²SCAN+U", "program": "dft", "energy_above_hull_meV_per_atom": 18, "magnetic_order": "ferrimagnetic"}, "notes_on_the_results": {"notes": ["The sums over the Fermi surface are at 300 K, without spin–orbit coupling. The plasma frequency is Drude's, unscreened. All electrons are taken to have one mean free path λ, which isn't calculated. Correlations that make electrons heavier are left out. The figures below failed a check, so they are only a guide, and aren't given as values.", "The plasma frequency is 2.22 eV at 4° from c, 2.11 at 4° from the normal to the bc plane and 1.71 along b, with a root mean square of 2.02. The root-mean-square velocity is 2.89 × 10⁵ m/s.", "The resistivity times λ is 30.6 × 10⁻¹⁶ Ω m² at 2° from c, 34.0 at 2° from the normal to the bc plane and 47.3 along b, with a harmonic mean of 36.0.", "The mean plasma frequency is 0.00 eV for the majority spin and 2.02 eV for the minority spin, which add in squares. In these sums the two spins have 0.00 and 0.25 states per eV and atom. With one relaxation time, the current's spin polarisation is 100%, in favour of the minority spin.", "These figures fail our check of the slopes at some points, where the interpolated ones are about 7% too shallow.", "The remaining notes are on the crystal's structure and ground state.", "The crystal comes out as a metal with its U, which suits insulators: a U favours moments, and an order of charges or orbitals that would open a gap can be missed."]}, "run_times": {"this_property": ["r²SCAN+U single point with band energies, 50 runs (30 atoms, 270 k-points, spin-polarised): from 59 s (bands at 60 k-points) to 3.5 min (bands at 320 k-points) on 16 vCPUs (AMD EPYC), summing to 1.8 h.", "BoltzTraP2, band interpolation and Boltzmann transport, 5 runs (30 atoms, 11 bands): from 2 s (60 irreducible k-points) to 37 s (3,094 irreducible k-points) on 4 vCPUs (AMD EPYC), summing to 53 s.", "BoltzTraP2, band interpolation and Boltzmann transport (30 atoms, 11 bands, 9,434 irreducible k-points): 4.4 min on 32 vCPUs (AMD EPYC).", "Together these used 32 vCPU-hours."]}}